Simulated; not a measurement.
{"formula": "PbCuP2O7", "space_group": "P2_1/c", "property": "band gap", "method": {"name": "HSE06, without phonons or spin–orbit coupling, but for the values that name the coupling", "program": "dft", "known_error": "In our tests on nine magnetic oxides of copper, HSE06's gap was always wider than the measured one, by 1.4 eV on average."}, "notes": ["Excitations within a partly filled d shell can absorb light far below this gap.", "That is with the moments along c, and is only an estimate, since a magnet's band edges may be other states in the two methods.", "Coordinates of k are in the reciprocal axes of the conventional cell.", "The remaining notes are on the crystal's structure and ground state.", "r²SCAN can choose the wrong magnetic order, or give one to a crystal that really has none."], "structure": {"cell": {"a": 5.431, "b": 8.199, "c": 13.644, "beta": 112.89}, "sites": [["Pb", "4e", 0.0106, 0.1689, 0.2223], ["Cu", "4e", 0.3242, 0.6423, 0.6133], ["P", "4e", 0.3331, 0.1952, 0.0122], ["P", "4e", 0.4048, 0.0357, 0.6602], ["O", "4e", 0.1144, 0.1813, 0.9028], ["O", "4e", 0.1705, 0.0583, 0.6927], ["O", "4e", 0.2803, 0.0954, 0.0975], ["O", "4e", 0.328, 0.1159, 0.5456], ["O", "4e", 0.3412, 0.6213, 0.7632], ["O", "4e", 0.3825, 0.6633, 0.4814], ["O", "4e", 0.4748, 0.6413, 0.1507]], "relaxed_in": "r²SCAN", "starting_structure": "a calculated one from the Materials Project"}, "values": {"band_gap_eV": 3.94, "gap_type": "indirect, but nearly direct", "valence_top_at": "zone-boundary point k = (0, 0, 0.5)", "conduction_bottom_at": "zone-boundary point k = (0.5, 0, −0.5)", "least_direct_gap_eV": 3.96, "least_direct_gap_at": "zone-boundary point k = (0, 0, 0.5)", "band_gap_with_spin_orbit_eV": 3.93, "sizes_of_the_largest_moments_within_atomic_spheres_μB": {"Cu": 0.79}}, "ground_state": {"method": "r²SCAN", "program": "dft", "energy_above_hull_meV_per_atom": 0, "band_gap_eV": 1.73, "band_gap_with_spin_orbit_eV": 1.71, "magnetic_order": "antiferromagnetic"}, "notes_on_the_results": {"notes": ["The gap with spin–orbit coupling is HSE06's, less the 0.01 eV that the coupling takes from the gap in r²SCAN on this structure."]}, "run_times": {"this_property": ["HSE06 single point with band energies (44 atoms, 18 k-points, bands at 6 k-points, spin-polarised): 99 s on 32 vCPUs (AMD EPYC)."]}}